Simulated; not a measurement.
{"series": "W in the voids of amorphous alloys that are about half Co", "what_changes": "the other metal", "about": "These values are gathered from the members' own records, and the series may have further members that aren't given here. A pair of members is compared in the methods that have both. The methods disagree on it if two put it in opposite orders, each by more than any stated margin, and it's otherwise too close to tell if one is within that margin. Signs are counted likewise. A percentage is null where the mean size is within the margin. Agreement between methods doesn't show that they're right.", "quantities": [{"quantity": "the mean solution energy of an extra atom that was put into a void, against its element, in eV", "methods_and_checks": ["Plane-wave PAW DFT, on paths that a learned potential proposed, in cells of 100 to 120 atoms that learned potentials quenched. The other methods are single points on them, and PBEsol's and RPBE's are scaled to their own volumes. This missed its check. In 16 scored cases in glasses of metals alone, the main method's mean barrier was on average 48% from the measured activation energy of diffusion (Hahn et al., 1987; Dörner and Mehrer, 1991; Sharma et al., 1994; Faupel et al., 2003; Rigoni et al., 2024), and too low in all, where our mark was 20%. So these single hops' barriers and rates shouldn't be taken for those of long-range diffusion. Changes between guests in one glass were off by a mean of 0.18 eV, or 65% of their measured size, and 8 of the 8 over 0.3 eV had the right sign. Ag's mean barrier in CuZr was 32% over a doubtful measurement that we had set aside beforehand. No solution energy was checked. Sites differ, so in nitrides and carbides a case's mean solution energy has a standard error of about 0.24 eV (34% of its typical size), and its mean barrier one of 0.23 eV (18%). In other hosts those are 0.16 eV (26%) and 0.18 eV (16%)."], "members": [{"member": "amorphous Co₅₀Ti₅₀"}, {"member": "amorphous Co₅₀Ta₅₀"}, {"member": "amorphous Co₅₅W₄₅"}]}, {"quantity": "the mean barrier of the lowest single hop that was found from where it came to rest, in eV", "methods_and_checks": ["Plane-wave PAW DFT, on paths that a learned potential proposed, in cells of 100 to 120 atoms that learned potentials quenched. The other methods are single points on them, and PBEsol's and RPBE's are scaled to their own volumes. This missed its check. In 16 scored cases in glasses of metals alone, the main method's mean barrier was on average 48% from the measured activation energy of diffusion (Hahn et al., 1987; Dörner and Mehrer, 1991; Sharma et al., 1994; Faupel et al., 2003; Rigoni et al., 2024), and too low in all, where our mark was 20%. So these single hops' barriers and rates shouldn't be taken for those of long-range diffusion. Changes between guests in one glass were off by a mean of 0.18 eV, or 65% of their measured size, and 8 of the 8 over 0.3 eV had the right sign. Ag's mean barrier in CuZr was 32% over a doubtful measurement that we had set aside beforehand. No solution energy was checked. Sites differ, so in nitrides and carbides a case's mean solution energy has a standard error of about 0.24 eV (34% of its typical size), and its mean barrier one of 0.23 eV (18%). In other hosts those are 0.16 eV (26%) and 0.18 eV (16%)."]}, {"quantity": "the mean energy at that hop's top, against the guest's element, in eV", "methods_and_checks": ["Plane-wave PAW DFT, on paths that a learned potential proposed, in cells of 100 to 120 atoms that learned potentials quenched. The other methods are single points on them, and PBEsol's and RPBE's are scaled to their own volumes. This missed its check. In 16 scored cases in glasses of metals alone, the main method's mean barrier was on average 48% from the measured activation energy of diffusion (Hahn et al., 1987; Dörner and Mehrer, 1991; Sharma et al., 1994; Faupel et al., 2003; Rigoni et al., 2024), and too low in all, where our mark was 20%. So these single hops' barriers and rates shouldn't be taken for those of long-range diffusion. Changes between guests in one glass were off by a mean of 0.18 eV, or 65% of their measured size, and 8 of the 8 over 0.3 eV had the right sign. Ag's mean barrier in CuZr was 32% over a doubtful measurement that we had set aside beforehand. No solution energy was checked. Sites differ, so in nitrides and carbides a case's mean solution energy has a standard error of about 0.24 eV (34% of its typical size), and its mean barrier one of 0.23 eV (18%). In other hosts those are 0.16 eV (26%) and 0.18 eV (16%)."], "members": [{"member": "amorphous Co₅₀Ti₅₀"}, {"member": "amorphous Co₅₀Ta₅₀"}, {"member": "amorphous Co₅₅W₄₅"}]}]}